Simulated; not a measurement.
{"series": "Responses to fields and strains: AlN with 4 Ca on cation sites and 4 Hf on cation sites, in a cell of 48 formula units, as a film", "what_changes": "the strain", "about": "These values are gathered from the members' own records, and the series may have further members that aren't given here. A pair of members is compared in the methods that have both. The methods disagree on it if two put it in opposite orders, each by more than any stated margin, and it's otherwise too close to tell if one is within that margin. Signs are counted likewise. A percentage is null where the mean size is within the margin. Agreement between methods doesn't show that they're right.", "quantities": [{"quantity": "the wurtzite phase's static permittivity along c", "methods_and_checks": ["DFT, for one domain at 0 K, from structures that the learned potential PET-MAD proposed. Each functional has its own relaxations. Against measurements, the static permittivity of stress-free cells in r²SCAN+rVV10 had errors of −35 to +15% (9 values) in AlN and its alloys."], "members": [{"member": "-3%", "r²SCAN+rVV10": 10.28, "r²SCAN": 10.33, "PBEsol": 10.98, "LDA": 10.73}, {"member": "-2%", "r²SCAN+rVV10": 10.45, "r²SCAN": 10.5, "PBEsol": 11.17, "LDA": 10.91}, {"member": "-1%", "r²SCAN+rVV10": 10.67, "r²SCAN": 10.72, "PBEsol": 11.42, "LDA": 11.15}, {"member": "0%", "r²SCAN+rVV10": 10.94, "r²SCAN": 10.98, "PBEsol": 11.74, "LDA": 11.46}, {"member": "1%", "r²SCAN+rVV10": 11.25, "r²SCAN": 11.28, "PBEsol": 12.12, "LDA": 11.84}, {"member": "2%", "r²SCAN+rVV10": 11.61, "r²SCAN": 11.62, "PBEsol": 12.57, "LDA": 12.3}, {"member": "3%", "r²SCAN+rVV10": 12.03, "r²SCAN": 12.01, "PBEsol": 13.12, "LDA": 12.86}], "agreement": {"margin": 0.05, "all methods": {"on_each_member's_sign": {"agree": 7, "disagree": 0}, "on_each_pair's_order": {"agree": 21, "disagree": 0}}, "r²SCAN against r²SCAN+rVV10": {"on_each_member's_sign": {"agree": 7, "disagree": 0}, "on_each_pair's_order": {"agree": 21, "disagree": 0}, "mean_difference": 0.03, "mean_absolute_difference_as_percent_of_the_mean_size": 0.3, "mean_absolute_difference_in_changes_between_members_as_percent_of_their_mean_size": 3.8}, "PBEsol against r²SCAN+rVV10": {"on_each_member's_sign": {"agree": 7, "disagree": 0}, "on_each_pair's_order": {"agree": 21, "disagree": 0}, "mean_difference": 0.841, "mean_absolute_difference_as_percent_of_the_mean_size": 7.6, "mean_absolute_difference_in_changes_between_members_as_percent_of_their_mean_size": 21.7}, "LDA against r²SCAN+rVV10": {"on_each_member's_sign": {"agree": 7, "disagree": 0}, "on_each_pair's_order": {"agree": 21, "disagree": 0}, "mean_difference": 0.574, "mean_absolute_difference_as_percent_of_the_mean_size": 5.2, "mean_absolute_difference_in_changes_between_members_as_percent_of_their_mean_size": 21.0}}}, {"quantity": "the wurtzite phase's e33, in C/m²", "methods_and_checks": ["DFT, for one domain at 0 K, from structures that the learned potential PET-MAD proposed. Each functional has its own relaxations. Against measurements, the constants e of stress-free cells in r²SCAN+rVV10 had errors of −13 to +24% (14 values) in AlN and its alloys."], "members": [{"member": "-3%", "r²SCAN+rVV10": 1.06, "r²SCAN": 1.01, "PBEsol": 1.12, "LDA": 1.18}, {"member": "-2%", "r²SCAN+rVV10": 1.27, "r²SCAN": 1.22, "PBEsol": 1.34, "LDA": 1.41}, {"member": "-1%", "r²SCAN+rVV10": 1.49, "r²SCAN": 1.44, "PBEsol": 1.57, "LDA": 1.65}, {"member": "0%", "r²SCAN+rVV10": 1.73, "r²SCAN": 1.67, "PBEsol": 1.83, "LDA": 1.91}, {"member": "1%", "r²SCAN+rVV10": 1.97, "r²SCAN": 1.91, "PBEsol": 2.1, "LDA": 2.19}, {"member": "2%", "r²SCAN+rVV10": 2.24, "r²SCAN": 2.17, "PBEsol": 2.39, "LDA": 2.49}, {"member": "3%", "r²SCAN+rVV10": 2.52, "r²SCAN": 2.44, "PBEsol": 2.72, "LDA": 2.83}], "agreement": {"margin": 0.015, "all methods": {"on_each_member's_sign": {"agree": 7, "disagree": 0}, "on_each_pair's_order": {"agree": 21, "disagree": 0}}, "r²SCAN against r²SCAN+rVV10": {"on_each_member's_sign": {"agree": 7, "disagree": 0}, "on_each_pair's_order": {"agree": 21, "disagree": 0}, "mean_difference": -0.06, "mean_absolute_difference_as_percent_of_the_mean_size": 3.4, "mean_absolute_difference_in_changes_between_members_as_percent_of_their_mean_size": 2.1}, "PBEsol against r²SCAN+rVV10": {"on_each_member's_sign": {"agree": 7, "disagree": 0}, "on_each_pair's_order": {"agree": 21, "disagree": 0}, "mean_difference": 0.113, "mean_absolute_difference_as_percent_of_the_mean_size": 6.4, "mean_absolute_difference_in_changes_between_members_as_percent_of_their_mean_size": 9.3}, "LDA against r²SCAN+rVV10": {"on_each_member's_sign": {"agree": 7, "disagree": 0}, "on_each_pair's_order": {"agree": 21, "disagree": 0}, "mean_difference": 0.197, "mean_absolute_difference_as_percent_of_the_mean_size": 11.2, "mean_absolute_difference_in_changes_between_members_as_percent_of_their_mean_size": 12.5}}}, {"quantity": "the wurtzite phase's d33 with its plane clamped, in pm/V", "methods_and_checks": ["DFT, for one domain at 0 K, from structures that the learned potential PET-MAD proposed. Each functional has its own relaxations. Against measurements, the constants d of stress-free cells in r²SCAN+rVV10 had errors of −22 to +28% (9 values) in AlN and its alloys."], "members": [{"member": "-3%", "r²SCAN+rVV10": 2.9, "r²SCAN": 2.78, "PBEsol": 3.29, "LDA": 3.33}, {"member": "-2%", "r²SCAN+rVV10": 3.74, "r²SCAN": 3.61, "PBEsol": 4.26, "LDA": 4.29}, {"member": "-1%", "r²SCAN+rVV10": 4.75, "r²SCAN": 4.59, "PBEsol": 5.44, "LDA": 5.47}, {"member": "0%", "r²SCAN+rVV10": 5.96, "r²SCAN": 5.77, "PBEsol": 6.89, "LDA": 6.92}, {"member": "1%", "r²SCAN+rVV10": 7.41, "r²SCAN": 7.17, "PBEsol": 8.7, "LDA": 8.74}, {"member": "2%", "r²SCAN+rVV10": 9.2, "r²SCAN": 8.89, "PBEsol": 11.02, "LDA": 11.08}, {"member": "3%", "r²SCAN+rVV10": 11.54, "r²SCAN": 11.09, "PBEsol": 14.2, "LDA": 14.33}], "agreement": {"margin": 0.05, "all methods": {"on_each_member's_sign": {"agree": 7, "disagree": 0}, "on_each_pair's_order": {"agree": 21, "disagree": 0}}, "r²SCAN against r²SCAN+rVV10": {"on_each_member's_sign": {"agree": 7, "disagree": 0}, "on_each_pair's_order": {"agree": 21, "disagree": 0}, "mean_difference": -0.229, "mean_absolute_difference_as_percent_of_the_mean_size": 3.5, "mean_absolute_difference_in_changes_between_members_as_percent_of_their_mean_size": 3.6}, "PBEsol against r²SCAN+rVV10": {"on_each_member's_sign": {"agree": 7, "disagree": 0}, "on_each_pair's_order": {"agree": 21, "disagree": 0}, "mean_difference": 1.19, "mean_absolute_difference_as_percent_of_the_mean_size": 18.2, "mean_absolute_difference_in_changes_between_members_as_percent_of_their_mean_size": 25.3}, "LDA against r²SCAN+rVV10": {"on_each_member's_sign": {"agree": 7, "disagree": 0}, "on_each_pair's_order": {"agree": 21, "disagree": 0}, "mean_difference": 1.24, "mean_absolute_difference_as_percent_of_the_mean_size": 19.0, "mean_absolute_difference_in_changes_between_members_as_percent_of_their_mean_size": 26.2}}}, {"quantity": "the wurtzite phase's thickness coupling kt², in %", "methods_and_checks": ["DFT, for one domain at 0 K, from structures that the learned potential PET-MAD proposed. Each functional has its own relaxations. Against measurements, the coupling of stress-free cells in r²SCAN+rVV10 had errors of −4 to +94% (7 values) in AlN and its alloys."], "members": [{"member": "-3%", "r²SCAN+rVV10": 3.3, "r²SCAN": 3.0, "PBEsol": 3.6, "LDA": 4.0}, {"member": "-2%", "r²SCAN+rVV10": 4.9, "r²SCAN": 4.5, "PBEsol": 5.4, "LDA": 5.9}, {"member": "-1%", "r²SCAN+rVV10": 7.0, "r²SCAN": 6.5, "PBEsol": 7.8, "LDA": 8.4}, {"member": "0%", "r²SCAN+rVV10": 9.6, "r²SCAN": 9.0, "PBEsol": 10.8, "LDA": 11.5}, {"member": "1%", "r²SCAN+rVV10": 12.8, "r²SCAN": 12.1, "PBEsol": 14.5, "LDA": 15.4}, {"member": "2%", "r²SCAN+rVV10": 16.7, "r²SCAN": 15.8, "PBEsol": 19.1, "LDA": 20.2}, {"member": "3%", "r²SCAN+rVV10": 21.5, "r²SCAN": 20.3, "PBEsol": 24.9, "LDA": 26.3}], "agreement": {"margin": 0.15, "all methods": {"on_each_member's_sign": {"agree": 7, "disagree": 0}, "on_each_pair's_order": {"agree": 21, "disagree": 0}}, "r²SCAN against r²SCAN+rVV10": {"on_each_member's_sign": {"agree": 7, "disagree": 0}, "on_each_pair's_order": {"agree": 21, "disagree": 0}, "mean_difference": -0.657, "mean_absolute_difference_as_percent_of_the_mean_size": 6.1, "mean_absolute_difference_in_changes_between_members_as_percent_of_their_mean_size": 4.6}, "PBEsol against r²SCAN+rVV10": {"on_each_member's_sign": {"agree": 7, "disagree": 0}, "on_each_pair's_order": {"agree": 21, "disagree": 0}, "mean_difference": 1.47, "mean_absolute_difference_as_percent_of_the_mean_size": 13.6, "mean_absolute_difference_in_changes_between_members_as_percent_of_their_mean_size": 16.7}, "LDA against r²SCAN+rVV10": {"on_each_member's_sign": {"agree": 7, "disagree": 0}, "on_each_pair's_order": {"agree": 21, "disagree": 0}, "mean_difference": 2.27, "mean_absolute_difference_as_percent_of_the_mean_size": 21.0, "mean_absolute_difference_in_changes_between_members_as_percent_of_their_mean_size": 22.0}}}, {"quantity": "the wurtzite phase's C33, in GPa", "methods_and_checks": ["DFT, for one domain at 0 K, from structures that the learned potential PET-MAD proposed. Each functional has its own relaxations. Against measurements, the stiffness of stress-free cells in r²SCAN+rVV10 had errors of −16 to +14% (19 values) in AlN and its alloys."], "members": [{"member": "-3%", "r²SCAN+rVV10": 364.0, "r²SCAN": 363.0, "PBEsol": 339.0, "LDA": 354.0}, {"member": "-2%", "r²SCAN+rVV10": 339.0, "r²SCAN": 338.0, "PBEsol": 314.0, "LDA": 328.0}, {"member": "-1%", "r²SCAN+rVV10": 314.0, "r²SCAN": 314.0, "PBEsol": 289.0, "LDA": 302.0}, {"member": "0%", "r²SCAN+rVV10": 290.0, "r²SCAN": 290.0, "PBEsol": 265.0, "LDA": 276.0}, {"member": "1%", "r²SCAN+rVV10": 266.0, "r²SCAN": 267.0, "PBEsol": 241.0, "LDA": 251.0}, {"member": "2%", "r²SCAN+rVV10": 243.0, "r²SCAN": 244.0, "PBEsol": 217.0, "LDA": 225.0}, {"member": "3%", "r²SCAN+rVV10": 218.0, "r²SCAN": 220.0, "PBEsol": 191.0, "LDA": 198.0}], "agreement": {"margin": 1.5, "all methods": {"on_each_member's_sign": {"agree": 7, "disagree": 0}, "on_each_pair's_order": {"agree": 21, "disagree": 0}}, "r²SCAN against r²SCAN+rVV10": {"on_each_member's_sign": {"agree": 7, "disagree": 0}, "on_each_pair's_order": {"agree": 21, "disagree": 0}, "mean_difference": 0.286, "mean_absolute_difference_as_percent_of_the_mean_size": 0.3, "mean_absolute_difference_in_changes_between_members_as_percent_of_their_mean_size": 2.1}, "PBEsol against r²SCAN+rVV10": {"on_each_member's_sign": {"agree": 7, "disagree": 0}, "on_each_pair's_order": {"agree": 21, "disagree": 0}, "mean_difference": -25.4, "mean_absolute_difference_as_percent_of_the_mean_size": 8.8, "mean_absolute_difference_in_changes_between_members_as_percent_of_their_mean_size": 1.2}, "LDA against r²SCAN+rVV10": {"on_each_member's_sign": {"agree": 7, "disagree": 0}, "on_each_pair's_order": {"agree": 21, "disagree": 0}, "mean_difference": -14.3, "mean_absolute_difference_as_percent_of_the_mean_size": 4.9, "mean_absolute_difference_in_changes_between_members_as_percent_of_their_mean_size": 6.9}}}]}